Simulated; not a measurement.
{"formula": "Cs3Bi2Br9", "space_group": "P-3m1", "property": "relaxed structure and ground state", "method": {"name": "vdW-DF3-opt2", "program": "VASP 6.6.1", "in_general": "The crystal is relaxed with density functional theory in VASP, a plane-wave PAW code, using vdW-DF3-opt2, a nonlocal van der Waals functional, with spin. DFT starts from a learned potential's guess (PET-MAD or PET-OMat) where that lies near the starting structure, and from the starting structure too where the guess goes far. A few collinear magnetic orders are tried wherever a moment survives, and the relaxation keeps the starting symmetry unless such an order lowers it. All this is at 0 K, for perfectly ordered crystals, without zero-point energy, spin–orbit coupling or a Hubbard U. VASP gives the energies, forces and stresses, and our own optimiser moves the atoms and the cell, with the stress corrected for the finite cutoff.", "caveats": ["Spin–orbit coupling, which is left out, may narrow this gap. In our tests on 266 insulators with bismuth, pooled over methods from PBE and r²SCAN to hybrids and G₀W₀, it took 0.45 eV off the gap in the median, and up to 1.7."]}, "values": {"volume_Å3_per_atom": 37.6, "density_g_per_cm3": 4.84, "formation_energy_eV_per_atom": -1.276, "band_gap_eV": 2.34, "least_direct_gap_eV": 2.37, "magnetic_order": "none"}, "structure": {"cell": {"a": 7.879, "c": 9.791}, "sites": [["Cs", "1a", 0, 0, 0], ["Cs", "2d", "1/3", "2/3", 0.3353], ["Bi", "2d", "1/3", "2/3", 0.8054], ["Br", "3e", 0.5, 0, 0], ["Br", "6i", 0.162, 0.838, 0.6579]], "relaxed_in": "vdW-DF3-opt2", "starting_structure": "a measured one from the Crystallography Open Database", "before_relaxation": {"space_group": "P-3m1", "cell": {"a": 7.972, "c": 9.867}, "sites": [["Cs", "1a", 0, 0, 0], ["Cs", "2d", "1/3", "2/3", 0.3331], ["Bi", "2d", "1/3", "2/3", 0.8082], ["Br", "3e", 0.5, 0, 0], ["Br", "6i", 0.1676, 0.8324, 0.6606]]}}, "measured": ["Measured at an unlisted temperature: a = 7.972 Å and c = 9.867 Å (Lazarini, Acta Crystallographica B 33, 2961, 1977; COD 2106376). The relaxed volume is 3.1% smaller. In the measured cell, the relaxed fractional coordinates put every atom within 0.09 Å of its measured place."], "notes_on_the_results": {"notes": ["Relaxed Cs₃Bi₂Br₉: space group P-3m1, 14 atoms in the primitive cell, 37.60 Å³ per atom, 4.84 g/cm³", "Neighbours: Cs1 has 12 Br (6 at 3.94 and 6 at 4.01 Å) [CsBr₁₂ cuboctahedron]. Cs2 has 12 Br (3 at 3.93, 6 at 3.94 and 3 at 3.99 Å) [CsBr₁₂ cuboctahedron]. Bi has 6 Br (3 at 2.75 and 3 at 2.97 Å) [BiBr₆ octahedron, angles 83 to 95°]. Br1 has 2 Bi at 2.97 Å (180° apart) and 4 Cs (2 at 3.94 and 2 at 3.99 Å). Br2 has 1 Bi at 2.75 Å and 4 Cs (1 at 3.93, 2 at 3.94 and 1 at 4.01 Å).", "Formation energy: −1.276 eV per atom, from bcc Cs (space group Im-3m), rhombohedral Bi (space group R-3m) and solid Br₂ (space group Cmce).", "Magnetism: no moments survive from a start with parallel spins.", "Band gap (vdW-DF3-opt2): 2.34 eV, indirect, from a point near k = (0.11, 0.11, 0) to Γ. At their nearest, the two edges' k-points lie 0.18 Å⁻¹ apart. The least direct gap is 2.37 eV, at Γ. Spin–orbit coupling, which is left out, may narrow this gap. In our tests on 266 insulators with bismuth, pooled over methods from PBE and r²SCAN to hybrids and G₀W₀, it took 0.45 eV off the gap in the median, and up to 1.7. Here k is in the reciprocal axes of the conventional cell."]}, "run_times": {"this_calculation": ["VASP, vdW-DF3-opt2 single point (14 atoms, 18 k-points, spin-polarised, light settings): 1.7 min on 16 vCPUs (AMD EPYC).", "The learned potential PET-OMat, finite-difference Hessian to precondition DFT's relaxation, 2 runs (14 atoms): 7 to 8 s each on 4 vCPUs (Intel Xeon).", "VASP, vdW-DF3-opt2 relaxation, 2 runs (14 atoms): 6.9 min (18 k-points, 5 steps) and 15 min (36 k-points, 3 steps) on 16 vCPUs (AMD EPYC).", "VASP, vdW-DF3-opt2 single point with band energies (14 atoms, 18 k-points, bands at 60 k-points): 5.6 min on 16 vCPUs (AMD EPYC).", "Together these used 7.9 vCPU-hours."]}}